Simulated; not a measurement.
{"formula": "V4Co2Ir3", "space_group": "C2/m", "property": "Bader charges", "method": {"name": "r²SCAN, with Bader's analysis of the density", "program": "our DFT code", "known_error": "In our tests on over 100 crystals, our DFT code's and VASP's mean charges of an element differed by 0.01 e in the median, and by about 0.3 e at most, in perchlorates, where our DFT code's match a calculation with all the electrons."}, "notes": ["Sites are numbered by element in the order of the structure's list, and are given only where an element's atoms differ by 0.05 e or more.", "A Bader charge is not an oxidation state: in a salt it's usually smaller, and in an alloy it also counts how the atoms share the space.", "Our own script averages the atoms' charges, and gives any maximum of the density on a bond between two like atoms of a non-metal or metalloid to those atoms.", "Electrons between the atoms, as in an electride, count as an atom's unless the density has a maximum there.", "The values leave out spin–orbit coupling.", "The remaining notes are on the crystal's structure and ground state.", "r²SCAN puts the magnetic metals Cr, Fe and Co too low in energy beside many of their compounds, so one that has been made can seem unstable, most of all where that element is among its competing phases.", "r²SCAN can give a metal moments that are too large, or that the real one lacks, and can choose the wrong order."], "structure": {"cell": {"a": 8.303, "b": 3.75, "c": 7.812, "beta": 106.14}, "sites": [["V", "4i", 0.0133, 0, 0.3347], ["V", "4i", 0.3331, 0, 0.1101], ["Co", "4i", 0.3357, 0, 0.7763], ["Ir", "2a", 0, 0, 0], ["Ir", "4i", 0.3329, 0, 0.4364]], "relaxed_in": "r²SCAN", "starting_structure": "a calculated one from the Alexandria database"}, "values": {"mean_charges_e": {"V": 1.1, "Co": -0.22, "Ir": -1.32}, "charges_of_unlike_sites_e": {"V1": 1.16, "V2": 1.04, "Ir1": -1.67, "Ir2": -1.15}, "mean_basin_volumes_Å3": {"V": 9.4, "Co": 11.8, "Ir": 18.5}}, "ground_state": {"method": "r²SCAN", "program": "our DFT code", "energy_above_hull_meV_per_atom": 140, "magnetic_order": "antiferromagnetic"}, "run_times": {"this_property": ["Our DFT code, r²SCAN single point with Bader charges (18 atoms, 480 k-points, spin-polarised): 3.1 min on 16 vCPUs (Intel Xeon)."]}}